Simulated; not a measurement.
{"formula": "BaCO3", "space_group": "C2/c", "property": "lattice thermal conductivity", "of": {"temperature_K": 600}, "method": {"name": "the phonons' Boltzmann equation with three-phonon, four-phonon and isotope scattering, and wave-like tunnelling between branches, on forces from r²SCAN", "program": "The DFT code, phono3py 4.13 and FourPhonon 1.3, with our own scripts for the force constants", "known_error": "In our tests near 300 K, some in PBEsol, crystals that were too anharmonic for this method or had imaginary modes came out at 0.3 to 4 times the measured value."}, "notes": ["The crystal is taken as perfectly ordered, and any mixing of its elements on one kind of site, as in a solid solution, would usually lower the conductivity, and greatly if their masses differ widely.", "An element's sites are numbered in the order in which the structure lists them.", "Wavevectors q are in the reciprocal axes of the conventional cell. After ≡ comes the shortest equivalent one.", "The remaining notes are on the crystal's structure and ground state.", "The gap in r²SCAN is typically 20 to 30% too narrow, by our tests."], "caution": "Some of these results are doubtful; see the notes after them.", "structure": {"cell": {"a": 9.045, "b": 10.415, "c": 7.331, "beta": 112.7}, "sites": [["Ba", "4e", 0, 0.1019, 0.25], ["Ba", "4e", 0, 0.644, 0.25], ["C", "8f", 0.2474, 0.3788, 0.2074], ["O", "8f", 0.1159, 0.1246, 0.6453], ["O", "8f", 0.1697, 0.274, 0.1436], ["O", "8f", 0.1925, 0.4862, 0.1197]], "relaxed_in": "r²SCAN", "starting_structure": "a calculated one from the Alexandria database"}, "values": {"conductivity_W_per_m_K": null}, "ground_state": {"method": "r²SCAN", "program": "dft", "energy_above_hull_meV_per_atom": 28, "magnetic_order": "none"}, "notes_on_the_results": {"notes": ["The conductivity isn't settled, since at 600 K the calculated widths of its phonons are on average 47.6% of their frequencies, counting none as over 100%, and we trust this perturbation theory only up to 8%. Without four-phonon scattering, whose calculated rates are unsure once they are so high, the mean width would be 10.7%. The fitted force constants give no imaginary phonon.", "The solution itself came to 0.69 W/(m K), as a mean over directions. That and the figures below may be far off, and count as no values. In our tests, crystals that were too anharmonic mostly came out at 0.4 to 0.9 times their measured conductivities, but CuI at 4 times. The force constants were fitted to the forces in 70 randomly displaced supercells, with Born charges found by perturbation theory with r²SCAN.", "By direction, the solution came to 0.54 W/(m K) along a, 0.89 along b and 0.47 along c, and its principal values are 0.36, 0.83 and 0.89. The lowest lies 29° from c.", "The heat capacity is 2.18 MJ/(m³ K). In displacements as large as classical thermal motion's, the cubic forces are 19% of the harmonic ones. The strongest bonds set that figure, which says little of a loosely held atom. Over all the modes, most of which carry little heat, the phonons' widths are on average 47.6% of their frequencies, and would be 10.7% without four-phonon scattering. Four-phonon collisions make 61% of the scattering of those that carry the heat.", "Half of the heat is carried by phonons below 32 cm⁻¹, and nine tenths below 141, in a spectrum that reaches 1530 and whose widest gap runs from 266 to 685. Half is carried by free paths of over 4.0 nm, in modes that hold 0.23% of the heat capacity. Half is carried by phonons that are faster than 2.2 km/s, and half by those that live longer than 1.4 ps. These medians follow whichever modes still carry the heat, so more scattering can raise them. Those figures are of the mean over directions. In the worst one, half of the heat is carried by modes that hold 0.11% of the heat capacity, and the carriers' velocities have a median component that way of 1.7 km/s, and their lifetimes a median of 2.4 ps. In the best, those are 0.10%, 1.9 km/s and 1.7 ps.", "By frequency, in steps of 50 cm⁻¹ from zero, the shares of the heat are 76, 10, 4, 2, 2 and 0%, with 5% above 300. By branch, counted from the lowest at each wavevector, the first 6 carry 22, 30, 25, 1, 1 and 1%, and the other 54 together 19%.", "These are the 8 modes with the largest shares of the heat on this mesh of 350 wavevectors, each with its number of equivalent wavevectors, its frequency, speed and lifetime, and their joint share: branch 3 at q = (0, 1/5, 0), ×2, 28 cm⁻¹, 4.3 km/s, 3.6 ps, 7.3%; branch 3 at q = (1/5, 0, −1/7), ×2, 32 cm⁻¹, 3.7 km/s, 3.5 ps, 6.4%; branch 2 at q = (0, 0, 1/7), ×2, 14 cm⁻¹, 2.0 km/s, 9.9 ps, 5.0%; branch 2 at q = (0, 1/5, 1/7), ×4, 27 cm⁻¹, 2.8 km/s, 2.8 ps, 4.5%; branch 3 at q = (1/5, 0, 0), ×2, 37 cm⁻¹, 4.7 km/s, 1.4 ps, 4.1%; branch 3 at q = (0, 0, 1/7), ×2, 36 cm⁻¹, 5.1 km/s, 1.2 ps, 3.6%; branch 2 at q = (1/5, 1/5, 0), ×4, 28 cm⁻¹, 3.0 km/s, 1.4 ps, 2.9%; branch 1 at q = (0, 0, 1/7), ×2, 13 cm⁻¹, 1.8 km/s, 6.9 ps, 2.7%. The modes nearest Γ also stand for the longer waves that the mesh misses, so their shares, and those of the lowest frequencies, depend on the mesh. The four-phonon rates are sampled at random, so the lifetime and share of a mode that is scattered mostly that way can be far off.", "It would be 41% higher without four-phonon scattering, the same with one isotope of each element, and the same by relaxation times. Tunnelling between modes gives 84% of it, or 0.58 W/(m K), which is left out of the shares of the heat above. Our own correction for the longest sound waves, which phono3py's mesh samples poorly, gives 3% of the conductivity. In grains of 100 nm, whose walls scatter every phonon, it is 0.69 W/(m K), or 100% as much. That includes 0.58 W/(m K) of tunnelling, which was calculated again with the walls' scattering added to the modes' widths. Of the heat in those grains, tunnelling aside, half is carried below 32 cm⁻¹ and nine tenths below 157, and the lowest three branches carry 77%. With tunnelling, the conductivity within such a grain is 0.53 W/(m K) along a, 0.88 along b and 0.46 along c. Tunnelling isn't calculated again for the mean values without four-phonon scattering and with one isotope of each element, but is held at 0.58 W/(m K).", "By the fitted force constants, the lowest optical mode at Γ is 59 cm⁻¹, moving the atoms mostly along a, with 89% of its kinetic energy on Ba (52% on Ba2 and 37% on Ba1); and the lowest mode of the waves that double the cell, at the zone-boundary point q = (1, 0, 0) ≡ (0, 1, 0), is 29 cm⁻¹, with 63% of its kinetic energy on O (54% on O2) and 32% on Ba (18% on Ba1 and 14% on Ba2). Under 40 cm⁻¹ the fit can be off by tens of cm⁻¹, and can hide a weak instability. A mode can be low because its atoms are heavy, so these shares needn't show which atom is held most loosely.", "At 600 K its phonons are strongly damped. Heat then also shifts their frequencies, which is left out, and can change the value by a third or more. The widths and the four-phonon share may be too high, and the conductivity too low, since the crystal has stiff bonds, with phonons up to 1530 cm⁻¹, and where such bonds swing, as in a molecular ion, this method can overstate four-phonon scattering.", "A separate calculation of its harmonic spectrum, by frozen waves, found no imaginary mode at its own wavevectors.", "The remaining notes are on the crystal's structure and ground state.", "The crystal lies 28 meV per atom above another structure of this formula, a measured one (COD 9013804) in space group Pnma."]}, "run_times": {"this_property": ["Drawing of randomly displaced supercells: 2 s on 4 vCPUs (AMD EPYC).", "r²SCAN single point, 62 runs: from 5 s (80 atoms, 4 k-points) to 30 s (100 atoms, 6 k-points) on 16 vCPUs, summing to 15 min.", "r²SCAN single point, 12 runs (60 atoms, 4 k-points): 18 to 26 s each on 4 vCPUs (Intel Xeon), summing to 4.6 min.", "r²SCAN DFPT permittivity and Born charges with their ground state (20 atoms, 36 k-points, further k-points of its own for the field's response): 9 s on 16 vCPUs (AMD EPYC).", "phono3py and FourPhonon, phonon Boltzmann transport with three-phonon scattering and randomly sampled four-phonon processes, after a fit of force constants to given forces (20 atoms, 350 three-phonon q-points): 8.5 min on 16 vCPUs (AMD EPYC).", "Together these used 6.6 vCPU-hours."]}}